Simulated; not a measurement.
{"formula": "Cu2ZnSnSe4", "space_group": "I-4", "property": "surface energy and work function", "of": {"face": "(0 0 1)", "terminations": ["2 Se, with CuZn at 1.37 Å beneath it as cut", "CuSn, with 2 Se at 1.48 Å beneath it as cut"]}, "method": {"name": "r²SCAN on a slab", "program": "dft", "known_error": "In our r²SCAN tests, work functions were 0.2 eV too low on average and up to 0.7 (37 faces of 16 crystals), and five elements' mean surface energies within 21% of measurement; compounds' are untested."}, "notes": ["The surface stress is rough: in our test on one face of a metal, it went from 0.8 to 1.9 N/m with the mesh and the thickness.", "The cut breaks 6.2 Cu–Se (2.42 Å) and 6.2 Sn–Se (2.58 Å) bonds per nm², for the two new faces together.", "The slab's two sides differ, so its energy and stress are their means, and any pair of numbers is in the order of the terminations.", "The slab is bare and stoichiometric. A learned potential (PET-OMat) chose its cut and starting positions, from which r²SCAN relaxed it, with its middle held. A reconstruction may have been missed, and no other thickness was tried.", "The values leave out spin–orbit coupling.", "The remaining notes are on the crystal's structure and ground state.", "r²SCAN puts Cu's and Ag's filled d levels too high, so such a compound's gap is typically 0.6 to 1.1 eV too narrow, and can close."], "caution": "Some of these results are doubtful; see the notes after them.", "values": {"mean_surface_energy_J_per_m2": 0.8, "work_function_eV": [5.72, 3.77], "mean_tensile_surface_stress_averaged_over_directions_N_per_m": 0.9, "outer_atoms_move_out_from_slab_middle_A": [{"Se": -0.08}, {"Sn": 0.07, "Cu": -0.97}]}, "structure": {"cell": {"a": 5.7, "c": 11.378}, "sites": [["Cu", "2a", 0, 0, 0], ["Cu", "2c", 0, 0.5, 0.25], ["Zn", "2b", 0, 0, 0.5], ["Sn", "2d", 0, 0.5, 0.75], ["Se", "8g", 0.2333, 0.259, 0.1201]], "relaxed_in": "r²SCAN", "starting_structure": "a calculated one from the Materials Project", "slab": {"atoms": 24, "thickness_A": 17.1, "surface_cell": {"a": 5.7, "b": 5.7, "gamma": 90.0}}}, "ground_state": {"method": "r²SCAN", "program": "dft", "energy_above_hull_meV_per_atom": 6, "magnetic_order": "none"}, "notes_on_the_results": {"notes": ["Relaxing forms new Se–Se bonds of 2.44 Å.", "It moves Sn atoms by up to 1.2 Å, so the values are of a face that has rearranged, and may no longer end as it was cut.", "Another cut of this face gives 0.71 J/m², as the mean of its two sides.", "Another cut of this face gives 0.75 J/m², as the mean of its two sides."]}, "run_times": {"this_property": ["The learned potential PET-OMat, first guess at the structure, which DFT may not use (8 atoms): 10 s on 4 vCPUs (AMD EPYC).", "The learned potential PET-OMat, screening and relaxations of candidate slabs, 3 runs (at most 112 atoms): from 60 s (1 face) to 3.5 min (14 faces) on 16 vCPUs, summing to 6.2 min.", "r²SCAN relaxation in a fixed cell, 6 runs (cell with vacuum): from 5.6 min (24 atoms, 49 k-points, 6 steps) to 50 min (48 atoms, 25 k-points, 6 steps) on 16 vCPUs (AMD EPYC), summing to 1.9 h.", "r²SCAN single point, 11 runs: from 58 s (8 atoms, 1,040 k-points) to 11 min (48 atoms, 49 k-points, cell with vacuum) on 16 vCPUs (AMD EPYC), summing to 48 min.", "r²SCAN single point with band energies, 3 runs (cell with vacuum): from 6.4 min (24 atoms, 80 k-points, bands at 29 k-points) to 39 min (48 atoms, 48 k-points, bands at 17 k-points) on 16 vCPUs (AMD EPYC), summing to 63 min.", "Together these used 62 vCPU-hours.", "These runs were for 6 cuts of its faces together."]}}